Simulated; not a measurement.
{"formula": "Bi2ZnZrO6", "space_group": "R3", "property": "point defect", "of": {"defect": "Pb on Bi's site", "site": ["Bi", "3a", 0, 0, 0]}, "method": {"name": "r²SCAN supercell at one k-point, searched from several starting structures in PBEsol, corrected for its size, and set against HSE06's band edges", "program": "VASP 6.6.1, with our DFT code for the band edges and the permittivity, and pydefect 0.10.1 for the correction", "known_error": "Twenty-four acceptors' levels were 0.26 eV from measured ones on average, and mostly too deep; formation energies were 0.5 eV off for Schottky and Frenkel pairs, nearly all in halides, and a like calculation of neutral oxygen vacancies was 0.8 eV off."}, "notes": ["Spin–orbit coupling is left out, and could move a level in the 6p shell of Pb by half an eV or more, though hardly one in its 6s shell.", "Only the nearest neighbours are listed, so longer bonds may be left out. In such a compound of Bi, HSE06's gap may be too wide as well as too narrow, and the levels' depths err with it. The edges' error also passes into the formation energies of charged states, and of those with a shallow or localised carrier.", "The remaining notes are on the crystal's structure and ground state.", "With spin–orbit coupling a gap in r²SCAN is usually too narrow, so it needn't be nearer the real one than the gap without."], "caution": "Some of these results are doubtful; see the notes after them.", "structure": {"cell": {"a": 5.761, "c": 14.417}, "sites": [["Bi", "3a", 0, 0, 0], ["Bi", "3a", 0, 0, 0.4999], ["Zn", "3a", 0, 0, 0.2215], ["Zr", "3a", 0, 0, 0.7154], ["O", "9b", 0.0991, 0.3549, 0.7763], ["O", "9b", 0.0974, 0.7345, 0.2766]], "relaxed_in": "r²SCAN", "starting_structure": "a calculated one from the Alexandria database"}, "values": {"host_band_gap_eV": 4.26, "stable_charges": [-1], "further_charges_may_be_stable": true, "transition_levels": [], "formation_energy_with_fermi_level_at_valence_band_top_eV": {"-1": 2.01}, "formation_energy_with_fermi_level_in_mid_gap_eV": -0.12, "growth_for_these_energies": {"favours_the_defect": "most", "chemical_potentials_from_elements_at_0_K_eV": {"Pb": -1.4, "Bi": -1.56}, "in_equilibrium_with": ["the phases into which the crystal would decompose, in its place", "O₂ gas at 1000 K and 1 bar", "solid Bi₂O₃ from the Materials Project", "solid PbO from the Materials Project"]}}, "ground_state": {"method": "r²SCAN", "program": "our DFT code", "energy_above_hull_meV_per_atom": 74, "magnetic_order": "none"}, "notes_on_the_results": {"notes": ["Charges from +1 to −1 were calculated, in a supercell of 60 atoms whose images lie 10.0 Å apart. There, at one mean-value k-point, away from Γ, VASP relaxed ten defect structures with PBEsol, and then, with r²SCAN, the best at each charge that the defect held. A relaxation stops, often at its first step in the second functional, once it is predicted to gain under 4 meV more in the first or 8 meV in the second, and that gain is counted. One that runs out of steps may have up to 50 meV left. The size correction (after Kumagai and Oba) uses a static permittivity of 26 to 39 by axis. Of two sites it is on the one that is lowest at a charge of −1, by 0.03 eV in PBEsol. Its other charges were started only there, and on another site its levels may differ.", "Aligned by the mean electrostatic potential, HSE06's valence-band top lies 0.63 eV below r²SCAN's, and its conduction-band bottom 0.19 eV above r²SCAN's, whose gap is 3.45 eV with the supercell's settings. These values leave out spin–orbit coupling, which narrows the ground state's gap by 0.44 eV. Unless it is said below, a deep level stays put while those edges move, so its depth changes by that edge's shift.", "At a charge of −1, it has 6 O at 2.53 to 2.59 Å, where Bi had 6 O at 2.26 to 2.54 Å. At a charge of +1, it has 6 O at 2.26 Å, where Bi had 6 O at 2.26 to 2.54 Å.", "These energies put the crystal 74 meV per atom above its competing phases of other formulas, so it is taken as level with them, which narrows the chemical potentials' range or fixes them.", "The following capture's numbers are only for information, and aren't settled, since the energy of one of its two charges isn't. At a charge of 0 the defect can capture an electron from the conduction-band bottom, which frees 3.21 eV. The atoms then move, by 3.3 amu^½ Å in mass-weighted distance, and give 0.87 eV to phonons, so the emission peaks at 2.34 eV. Of that relaxation, 0.31 eV is the correction for the cell's size, mostly for the ions' polarisation beyond it. The motion and its forces are only those within the cell. By the forces that set off that motion, the phonons' mean energy is 48 meV, and so the Huang–Rhys factor is 18. That makes the band 0.48 eV wide at half its height in the cold, and 0.56 eV at 300 K. The two states' parabolas cross 1.6 eV up, which is the classical barrier to capture without light. Any error in HSE06's gap passes into these energies. This capture is at the level (0/−1), 1.05 eV above the valence-band top and 3.21 eV below the conduction-band bottom. That isn't among the levels above, since the state at a charge of 0 misses being stable by 0.20 eV where it comes nearest. In that state, with one unpaired electron and 71% of the atoms' spin on one Pb and three O, it has 6 O at 2.40 to 2.45 Å, where Bi had 6 O at 2.26 to 2.54 Å.", "At a charge of +1, but for the move of the valence-band top to HSE06's, holes are bound hardly more deeply than in the perfect crystal, if at all, and may lie on the host. So that charge isn't counted. Whether a charge more positive than −1 is stable isn't known, since that turns on an energy that this method can't give.", "These numbers aren't settled, and are only for information. With the Fermi level at the valence-band top, the formation energy came out at −0.49 eV at a charge of +1 and 0.96 eV at 0. Counted from the valence-band top, the runs put the level (+1/−1) at 1.25 eV.", "O₂ is taken as no richer than at 1000 K and 1 bar, and all else is at 0 K. With the Fermi level less than 2.25 eV below the conduction-band bottom its energy is below zero, so it would form until it had pushed the Fermi level back. No growth is in equilibrium with so unstable a crystal. Its own atoms' chemical potentials are on average 0.07 eV higher than those that are used, and one element's may be many times that, which would shift the formation energies, but not the levels.", "The remaining notes are on the crystal's structure and ground state.", "Without spin–orbit coupling, a wide gap in r²SCAN of an oxide of Bi is typically within about 10% of the measured edge of absorption."]}, "run_times": {"this_property": ["Our DFT code, r²SCAN single point (10 atoms, 4×4×4 k-mesh): 6 s on 4 vCPUs (AMD EPYC).", "Our DFT code, HSE06 single point with band energies (10 atoms, 50 k-points, bands at 2 k-points): 28 s on 16 vCPUs (Intel Xeon).", "Our DFT code, r²SCAN single point with band energies (10 atoms, 5×5×5 k-mesh, bands at 4 k-points): 9 s on 4 vCPUs (AMD EPYC).", "Our DFT code, r²SCAN DFPT Γ-point phonons, permittivity and Born charges with their ground state (10 atoms, 4×4×4 k-mesh, further k-points of its own for the field's response): 21 s on 16 vCPUs (AMD EPYC).", "pydefect, finite-size charge corrections, 17 runs: 2 to 3 s each on 4 vCPUs, summing to 37 s.", "Its runs, timed or not, include those on the perfect crystal, and any on an element, but not those behind its hull of competing phases."]}}